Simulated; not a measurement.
{"reaction": "Nb(NtBu)(OEt)3 → Nb(NtBu)(OEt)2 + OEt", "what": "Loss of OEt from (tert-butylimido)triethoxoniobium as a radical, in the gas", "ligands": {"NtBu": "tert-butylimido", "OEt": "ethoxo"}, "about": "Each species is calculated as one uncharged molecule in vacuum, in its lowest form found, whatever its form in a real solid, liquid or vapour. Molecules are chosen to fill series, and some have never been made.", "series": ["Loss of OEt from M(NtBu)(OEt)3 as a radical, in the gas", "Loss of X from Nb(NtBu)X3 as a radical, in the gas"], "method": {"program": "The DFT code, in Gaussian basis sets, with all electrons and scalar relativity (X2C).", "structures": "Shapes, conformers and spins were searched with the learned potential OrbMol-v2. The lowest few of each spin were then relaxed in PBE0-D3(BJ), which also gave the harmonic vibrations. That used x2c-TZVPPall on C and H, and the energies' basis on other atoms.", "energies": "Single points on those structures, each with a search for lower electronic states, in x2c-TZVPPall (quadruple zeta from K on) with added diffuse functions, and with no counterpoise correction. Open shells are unrestricted, and so is a singlet where that lowers it. Each species has the spin that is lowest in ωB97M-V, which is the main method. ωB97M(2) is a double hybrid. Its second-order term can fail badly for a partly filled d shell, above all in the first row.", "CCSD(T)": "On restricted Hartree–Fock orbitals, in x2c-TZVPPall, plus MP2's change on going to x2c-QZVPPall with added diffuse functions. Hf to Hg instead have cc-pwCVTZ-PP and cc-pwCVQZ-PP, with core potentials. The valence is correlated, with any shells just under it, and the rest is frozen. It isn't extrapolated to a complete basis.", "thermal_terms": "An ideal gas at 1 bar, of rigid rotors with PBE0-D3(BJ)'s unscaled harmonic vibrations. The entropy of modes under about 100 cm⁻¹ is damped by Grimme's formula. Only one conformer counts, so entropies and free energies of floppy molecules are rough. All the methods share these terms, and the spin–orbit shift.", "charges_and_bond_orders": "Intrinsic charges and spin populations come from the DFT code's own form of intrinsic atomic orbitals, and bond orders are Wiberg–Mayer indices in similar orbitals.", "spin_orbit_coupling": "Its shift is that of self-consistent two-component PBE0, in a triple-zeta basis with spin–orbit core potentials on heavy atoms. A light degenerate radical has its first-order lowering instead, and a free F, Cl or Br atom has its hydride's shift plus that lowering (an atom's from the DFT code's built-in PBE atom)."}, "check_against_measurements": "This reaction counts as unchecked, as the check had too few cases like it. On 30 measured transition metals' bond enthalpies (nearly all to F, Cl or methyl, and none of them to Zr or Hf), ωB97M-V is off by a mean of 18 kJ/mol (4.8%), and passes the marks that were set beforehand.", "check_of_the_search": "Of 139 random reactions that were searched again, with 2.5 times the effort and other random starts, 0 of 263 species and 2 of 32 saddles came out over 4 kJ/mol lower. The largest fall in a barrier was 41 kJ/mol (13%). The reaction enthalpies moved by a mean of 0.1 kJ/mol (0.04%). That leaves out 1 whose repeat hadn't ended.", "products_less_reactants": {"enthalpy_at_298_K_kJ_per_mol": {"ωB97M-V": 435.8, "PBE0-D3(BJ)": 426.8, "r²SCAN-D4": 427.5, "ωB97M(2)": 445.7, "CCSD(T)": 448.5}, "agreement": "The 5 values agree on its sign. They span 22 kJ/mol, or 5% of ωB97M-V's.", "its_parts_kJ_per_mol": {"ωB97M-V electronic energy": 450.6, "spin–orbit shift": -0.1, "PBE0-D3(BJ) zero-point energy": -17.0, "heating to 298 K": 2.3}, "PBE0-D3(BJ)_entropy_at_298_K_J_per_mol_K": 204, "ωB97M-V_Gibbs_energy_at_1_bar_kJ_per_mol": {"298 K": 375, "500 K": 331, "700 K": 287}, "D3(BJ)_dispersion's_part_of_PBE0's_value_kJ_per_mol": 19.5}, "the_broken_bond_in_PBE0-D3(BJ)": {"ligand": "OEt", "distances_Å": {"Nb–O": 1.902}, "bond_order": 0.9, "relaxed_force_constant_N_per_m": 357, "ligand's_intrinsic_charge_e": -0.38, "ligand's_Bader_charge_e": -0.6, "electronic_energy_to_part_the_unrelaxed_fragments_kJ_per_mol": 469, "their_relaxation_afterwards_kJ_per_mol": {"the rest": -21, "the ligand": -6}}, "ceilings_on_the_rate": {"method": "A rough ceiling, as no path was searched: the equilibrium constant, times the rate at which the two products would rejoin if every collision of hard spheres 5 Å across did so, and at most kT/h. A barrier to rejoining, a change of spin or the need to line up makes the real rate lower, perhaps by powers of ten. It's the forward rate alone, in the high-pressure limit, so a small molecule at a reactor's pressure can be far slower, and a surface far faster. The rates aren't checked against measurements, and an error of 10 kJ/mol changes one 8-fold at 300 °C. The methods share their entropies, whose error can be tenfold too, and isn't in the spread.", "200 °C": {"log10_of_the_rate_per_s": {"ωB97M-V": -27.4, "PBE0-D3(BJ)": -26.4, "r²SCAN-D4": -26.5, "ωB97M(2)": -28.5, "CCSD(T)": -28.8}, "spread_across_methods_in_powers_of_ten": 2.4, "in_ωB97M-V": {"set_by": "the products' parting", "ΔH_kJ_per_mol": 435, "log10_of_the_prefactor_of_exp(−ΔH/RT)_per_s": 20.6}}, "300 °C": {"log10_of_the_rate_per_s": {"ωB97M-V": -19.0, "PBE0-D3(BJ)": -18.2, "r²SCAN-D4": -18.2, "ωB97M(2)": -19.9, "CCSD(T)": -20.1}, "spread_across_methods_in_powers_of_ten": 2.0, "in_ωB97M-V": {"set_by": "the products' parting", "ΔH_kJ_per_mol": 434, "log10_of_the_prefactor_of_exp(−ΔH/RT)_per_s": 20.6}}, "400 °C": {"log10_of_the_rate_per_s": {"ωB97M-V": -13.0, "PBE0-D3(BJ)": -12.3, "r²SCAN-D4": -12.4, "ωB97M(2)": -13.8, "CCSD(T)": -14.0}, "spread_across_methods_in_powers_of_ten": 1.7, "in_ωB97M-V": {"set_by": "the products' parting", "ΔH_kJ_per_mol": 433, "log10_of_the_prefactor_of_exp(−ΔH/RT)_per_s": 20.6}}}, "species": [{"species": "Nb(NtBu)(OEt)3", "name": "(tert-butylimido)triethoxoniobium", "formula": "C10H24NNbO3", "spin": "singlet", "starts_relaxed": {"by the learned potential": 48, "by DFT, until clearly higher": 2}, "in_PBE0-D3(BJ)": {"bonds_to_the_centre": [{"ligand": "NtBu", "count": 1, "distances_Å": {"Nb–N": 1.751}, "bond_order": 2.03, "relaxed_force_constant_N_per_m": 710, "ligand's_intrinsic_charge_e": -0.42}, {"ligand": "OEt", "count": 3, "distances_Å": {"Nb–O": 1.901}, "bond_order": 0.9, "relaxed_force_constant_N_per_m": 359, "ligand's_intrinsic_charge_e": -0.38}], "angles_degrees": {"N–Nb–O": [107, 108], "O–Nb–O": [111]}, "centre's_charge_e": {"intrinsic": 1.57, "Bader": 2.6}, "dipole_moment_D": 1.93, "highest_filled_level_eV": -7.08, "orbital_gap_eV": 6.77, "zero_point_energy_kJ_per_mol": 886.0, "entropy_at_298_K_J_per_mol_K": 638, "strongest_harmonic_infrared_bands_[cm⁻¹,km/mol]": [[583, 316], [1152, 891], [1332, 236], [3015, 204], [3126, 206]], "atoms_Å": "Nb 0.000 0.000 0.000; C -2.401 -1.152 -2.941; C -2.688 -0.357 -1.668; C -3.227 1.027 -2.030; C -3.707 -1.104 -0.808; N -1.474 -0.205 -0.924; H -1.669 -0.629 -3.559; H -3.313 -1.288 -3.527; H -1.998 -2.135 -2.692; H -4.158 0.945 -2.594; H -2.501 1.570 -2.637; H -3.419 1.607 -1.126; H -3.912 -0.545 0.107; H -4.645 -1.240 -1.349; H -3.320 -2.086 -0.530; C 1.619 -2.013 -2.732; C 1.271 -2.496 -1.342; O 1.172 -1.432 -0.435; H 0.835 -1.354 -3.112; H 1.721 -2.856 -3.418; H 2.559 -1.459 -2.721; H 2.044 -3.180 -0.975; H 0.326 -3.052 -1.361; C 0.780 2.249 -2.838; C 0.536 2.706 -1.417; O 0.755 1.673 -0.495; H 0.624 3.071 -3.540; H 0.094 1.439 -3.098; H 1.802 1.883 -2.953; H 1.210 3.531 -1.164; H -0.490 3.079 -1.313; C -2.394 1.212 2.561; C -1.592 -0.066 2.662; O -0.451 -0.027 1.847; H -1.785 2.071 2.848; H -2.739 1.363 1.535; H -3.267 1.172 3.215; H -1.263 -0.225 3.694; H -2.214 -0.924 2.382"}}, {"species": "Nb(NtBu)(OEt)2", "name": "(tert-butylimido)diethoxoniobium", "formula": "C8H19NNbO2", "spin": "doublet", "⟨S²⟩_in_ωB97M-V": 0.755, "starts_relaxed": {"by the learned potential": 48, "by DFT, until clearly higher": 2}, "in_PBE0-D3(BJ)": {"bonds_to_the_centre": [{"ligand": "NtBu", "count": 1, "distances_Å": {"Nb–N": 1.755}, "bond_order": 2.05, "relaxed_force_constant_N_per_m": 687, "ligand's_intrinsic_charge_e": -0.42}, {"ligand": "OEt", "count": 2, "distances_Å": {"Nb–O": 1.896}, "bond_order": 0.93, "relaxed_force_constant_N_per_m": 368, "ligand's_intrinsic_charge_e": -0.38}], "angles_degrees": {"N–Nb–O": [116], "O–Nb–O": [125]}, "centre's_charge_e": {"intrinsic": 1.19, "Bader": 2.07}, "centre's_intrinsic_spin_population": 1.1, "dipole_moment_D": 0.48, "highest_filled_level_eV": -5.21, "orbital_gap_eV": 3.65, "zero_point_energy_kJ_per_mol": 699.8, "entropy_at_298_K_J_per_mol_K": 563, "strongest_harmonic_infrared_bands_[cm⁻¹,km/mol]": [[568, 120], [1171, 827], [1318, 219], [3020, 175], [3127, 160]], "atoms_Å": "Nb 0.000 0.000 0.000; C 3.468 1.959 0.118; C 2.029 2.441 0.297; C 1.866 3.089 1.671; C 1.676 3.445 -0.799; N 1.136 1.323 0.199; H 4.169 2.792 0.206; H 3.714 1.216 0.878; H 3.595 1.500 -0.863; H 0.842 3.439 1.806; H 2.542 3.940 1.780; H 2.088 2.367 2.458; H 1.771 2.983 -1.782; H 0.647 3.789 -0.680; H 2.340 4.312 -0.755; C -2.262 2.581 1.362; C -2.803 1.245 0.909; O -1.789 0.369 0.506; H -3.077 3.240 1.668; H -1.583 2.453 2.207; H -1.709 3.064 0.554; H -3.499 1.379 0.073; H -3.364 0.766 1.719; C 2.668 -1.184 -2.288; C 1.396 -1.977 -2.103; O 0.544 -1.402 -1.154; H 3.218 -1.112 -1.348; H 2.442 -0.171 -2.626; H 3.311 -1.662 -3.031; H 1.627 -2.998 -1.778; H 0.854 -2.058 -3.052"}}, {"species": "OEt", "name": "ethoxyl radical", "formula": "C2H5O", "smiles": "CC[O]", "spin": "doublet", "⟨S²⟩_in_ωB97M-V": 0.754}], "run_times": ["search over shapes, conformers and spins, with the learned potential OrbMol-v2, 3 runs (8 to 39 atoms): 22 to 649 s each on 4 vCPUs (AMD EPYC).", "PBE0-D3(BJ) relaxations and vibrations, in the DFT code, 2 runs (31 to 39 atoms): 723 to 1,110 s each on 16 vCPUs (AMD EPYC).", "single points in four functionals, with PBE0's charges and bond orders, in the DFT code, 2 runs (31 to 39 atoms): 309 to 334 s each on 16 vCPUs (AMD EPYC).", "PBE0-D3(BJ) relaxations and vibrations, in the DFT code (8 atoms): 45 s on 4 vCPUs (AMD EPYC).", "single points in four functionals, with PBE0's charges and bond orders, in the DFT code (8 atoms): 31 s on 4 vCPUs (AMD EPYC).", "PBE0 single points without and with spin–orbit coupling, in the DFT code (39 atoms): 51 s on 16 vCPUs (AMD EPYC).", "CCSD(T) in a triple-zeta basis, and MP2 in a quadruple-zeta one, in the DFT code, 2 runs (31 to 39 atoms): 117 to 240 s each on one H200.", "PBE0 single points without and with spin–orbit coupling, in the DFT code (31 atoms): 384 s on 8 vCPUs (AMD EPYC).", "PBE0 single points without and with spin–orbit coupling, in the DFT code (8 atoms): 19 s on 4 vCPUs (AMD EPYC).", "CCSD(T) in a triple-zeta basis, and MP2 in a quadruple-zeta one, in the DFT code (8 atoms): 27 s on 8 vCPUs (AMD EPYC).", "PBE0-D3(BJ) single points of the two unrelaxed fragments, in the DFT code (31 atoms): 26 s on 16 vCPUs (AMD EPYC)."]}